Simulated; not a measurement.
{"formula": "Ba4FeRuO8", "space_group": "Cmmm", "property": "lattice thermal conductivity", "of": {"temperature_K": 600}, "method": {"name": "the phonons' Boltzmann equation with three-phonon, four-phonon and isotope scattering but none by spins, and wave-like tunnelling between branches, on forces from r²SCAN+U", "program": "The DFT code, phono3py 4.13 and FourPhonon 1.3, with our own scripts for the force constants", "known_error": "In our test of r²SCAN near 300 K on 7 crystals with such strongly damped phonons, it was typically a factor of 1.4 from the measured value, and mostly too low. None of those was a metal or a magnet, or held hydrogen."}, "notes": ["Fe and Ru are ordered here on sites with like surroundings, over which a real sample may mix them at random. The conductivity is the ordered model's. Scattering by disorder is left out, so the disordered alloy's may be several times lower, above all where it mixes unlike masses.", "The conductivity is a mean over directions, for the perfect lattice as it is at 0 K, whether or not that survives to this temperature.", "The force constants were fitted to the forces in 50 randomly displaced supercells, with Born charges found by perturbation theory with PBEsol+U, on the crystal as relaxed in that, with a U of 3.5 eV on Fe and 3.5 eV on Ru.", "The strongest bonds set the cubic forces' share, which says little of a loosely held atom.", "The carriers' medians are weighted by the heat that each mode carries, and that of the free path needn't be the product of the other two. These medians follow whichever modes still carry the heat, so more scattering can raise them.", "Branches are counted from the lowest at each wavevector.", "The phonons' mesh has 486 wavevectors, and a listed mode's share of the heat is that of all its equivalent wavevectors together. The modes nearest Γ also stand for the longer waves that the mesh misses, so their shares, and those of the lowest frequencies, depend on the mesh.", "Tunnelling between branches is in the conductivity, and is left out of the shares of the heat and of the medians.", "An element's sites are numbered in the order in which the structure lists them.", "The heat capacity and the diffusivity too are the vibrations' alone.", "Wavevectors q are in the reciprocal axes of the conventional cell. After ≡ comes the shortest equivalent one.", "The remaining notes are on the crystal's structure and ground state.", "r²SCAN+U can choose the wrong magnetic order, or give one to a crystal that really has none."], "caution": "Some of these results are doubtful; see the notes after them.", "structure": {"cell": {"a": 5.717, "b": 13.232, "c": 5.722}, "sites": [["Ba", "4i", 0, 0.3552, 0], ["Ba", "4j", 0, 0.1434, 0.5], ["Fe", "2a", 0, 0, 0], ["Ru", "2c", 0.5, 0, 0.5], ["O", "4i", 0, 0.1508, 0], ["O", "4j", 0, 0.3494, 0.5], ["O", "8o", 0.2566, 0, 0.258]], "relaxed_in": "r²SCAN+U (U = 2.5 eV on Fe)", "starting_structure": "a guess, made by putting other elements into another crystal's structure, and relaxing or resizing it with learned potentials"}, "values": {"conductivity_W_per_m_K": 2.6, "conductivity_by_axis_W_per_m_K": {"a": 2.8, "b": 2.2, "c": 2.8}, "isotopically_pure_conductivity_W_per_m_K": 2.6, "conductivity_in_100_nm_grains_W_per_m_K": 2.0, "conductivity_by_axis_within_one_100_nm_grain_W_per_m_K": {"a": 2.3, "b": 1.5, "c": 2.3}, "frequency_below_which_heat_is_carried_in_100_nm_grains_cm-1": {"50%": 61, "90%": 248}, "percent_of_heat_by_the_lowest_three_branches_in_100_nm_grains": 69, "lattice_thermal_diffusivity_mm2_per_s": 1.0, "isochoric_heat_capacity_MJ_per_m3_K": 2.56, "heat_carriers": {"median_free_path_nm": 21, "median_speed_km_per_s": 2.6, "median_lifetime_ps": 7.1, "percent_of_heat_capacity_that_carries_half_the_heat": 0.59}, "frequency_below_which_heat_is_carried_cm-1": {"50%": 53, "90%": 201}, "percent_of_heat_by_frequency_cm-1": {"0 to 50": 47, "50 to 100": 33, "100 to 150": 7, "150 to 200": 3, "200 to 250": 3, "250 to 300": 2, "300 to 350": 1, "over 350": 5}, "percent_of_heat_by_branch": {"1": 28, "2": 26, "3": 23, "4": 1, "5": 1, "6": 1, "7 to 42": 20}, "modes_that_carry_the_most_heat": [{"branch": 2, "at": "q = (0, 1/3, 0)", "equivalent_wavevectors": 2, "frequency_cm-1": 21, "speed_km_per_s": 2.4, "lifetime_ps": 77, "percent_of_heat": 3.6}, {"branch": 3, "at": "q = (1/9, 1/3, 1/9)", "equivalent_wavevectors": 8, "frequency_cm-1": 62, "speed_km_per_s": 4.6, "lifetime_ps": 7.4, "percent_of_heat": 3.3}, {"branch": 1, "at": "q = (0, 1/3, 0)", "equivalent_wavevectors": 2, "frequency_cm-1": 21, "speed_km_per_s": 2.4, "lifetime_ps": 71, "percent_of_heat": 3.3}, {"branch": 1, "at": "q = (1/9, 0, 1/9)", "equivalent_wavevectors": 4, "frequency_cm-1": 24, "speed_km_per_s": 2.8, "lifetime_ps": 33, "percent_of_heat": 2.7}, {"branch": 3, "at": "q = (0, 0, 1/9)", "equivalent_wavevectors": 2, "frequency_cm-1": 35, "speed_km_per_s": 5.3, "lifetime_ps": 16, "percent_of_heat": 2.6}, {"branch": 3, "at": "q = (0, 1/3, 1/9)", "equivalent_wavevectors": 4, "frequency_cm-1": 53, "speed_km_per_s": 4.6, "lifetime_ps": 9.7, "percent_of_heat": 2.6}, {"branch": 2, "at": "q = (1/9, 1/3, 1/9)", "equivalent_wavevectors": 8, "frequency_cm-1": 36, "speed_km_per_s": 2.8, "lifetime_ps": 15, "percent_of_heat": 2.6}, {"branch": 3, "at": "q = (1/9, 1/3, 0)", "equivalent_wavevectors": 4, "frequency_cm-1": 54, "speed_km_per_s": 4.7, "lifetime_ps": 9.5, "percent_of_heat": 2.6}], "heat_capacity_weighted_anharmonic_linewidth_percent_of_frequency": 5.3, "cubic_forces_at_classical_thermal_displacements_percent_of_harmonic": 23, "four_phonon_percent_of_heat_carrying_phonons_scattering": 10, "tunnelling_percent_of_conductivity": 16}, "ground_state": {"method": "r²SCAN+U", "program": "dft", "energy_above_hull_meV_per_atom": 0, "magnetic_order": "antiferromagnetic"}, "notes_on_the_results": {"notes": ["The forces are those of the antiferromagnetic state that was calculated, at 0 K. Its spins then have less symmetry than the crystal, so the fit averages the force constants over their domains, and misses the harmonic forces by 3.5%. Heat that the spins carry is left out, and so is their scattering of phonons. That scattering would lower the lattice's part, above all where the spins are disordered. In our test at 300 K, MnF₂, MnO and MnTe, and NiO and Fe₂O₃ with a U, came out at 0.7 to 1.4 times their measured conductivities, but Cr₂O₃ at 3.4 times.", "The conductivity would be 10% higher without four-phonon scattering, and unchanged in the relaxation-time approximation.", "Our own correction for the longest sound waves, which phono3py's mesh samples poorly, gives 14% of the conductivity.", "The grains' walls are taken to scatter every phonon. The conductivity in grains includes 0.43 W/(m K) of tunnelling, which was calculated again with the walls' scattering added to the modes' widths. The values by axis within one grain include tunnelling.", "Tunnelling isn't calculated again for the mean values without four-phonon scattering and with one isotope of each element, but is held at 0.43 W/(m K).", "By the fitted force constants, the lowest optical mode at Γ is 94 cm⁻¹, moving the atoms mostly along c, with 99% of its kinetic energy on Ba (81% on Ba2 and 18% on Ba1); and the lowest mode of the waves that double the cell, at the zone-boundary point q = (1, 0, 0) ≡ (0, 1, 0), is 47 cm⁻¹, moving the atoms mostly along c, with 61% of its kinetic energy on Ba (31% on Ba2 and 30% on Ba1), 16% on O and 14% on Ru. A mode can be low because its atoms are heavy, so these shares needn't show which atom is held most loosely.", "At 600 K its phonons are strongly damped. Heat then also shifts their frequencies, which is left out, and can change the value by a third or more.", "A separate calculation of its harmonic spectrum, by frozen waves, found no imaginary mode at its own wavevectors.", "The remaining notes are on the crystal's structure and ground state.", "In its magnetic order, a distortion shifts atoms by up to 0.03 Å, which is averaged out in the structure that is given.", "The crystal has moments on Ru, which has no U, and in our tests on such compounds the gap in r²SCAN+U was typically a third of HSE06's.", "The ground state leaves out spin–orbit coupling, which is strong on Ru, and can change or remove the moments, and with them the order and any gap."]}, "run_times": {"this_property": ["Drawing of randomly displaced supercells: 3 s on 4 vCPUs (Intel Xeon).", "r²SCAN+U single point, 54 runs (spin-polarised): from 30 s (112 atoms, 3 k-points) to 3.2 min (140 atoms, 12 k-points) on 16 vCPUs (AMD EPYC), summing to 64 min.", "PBEsol+U single point (28 atoms, 24 k-points, spin-polarised): 38 s on 4 vCPUs (AMD EPYC).", "PBEsol+U single point, 2 runs (28 atoms, 96 k-points, spin-polarised): 25 to 31 s each on 16 vCPUs (AMD EPYC).", "PBEsol+U relaxation (28 atoms, 50 k-points, spin-polarised, 6 steps): 29 s on 16 vCPUs (AMD EPYC).", "PBEsol+U single point with band energies, 2 runs (28 atoms, 96 k-points, spin-polarised): 46 s (bands at 45 k-points) and 87 s (bands at 121 k-points) on 16 vCPUs (AMD EPYC).", "PBEsol+U DFPT permittivity and Born charges with their ground state (28 atoms, 60 k-points, further k-points of its own for the field's response, spin-polarised): 2.4 min on 16 vCPUs (AMD EPYC).", "phono3py and FourPhonon, phonon Boltzmann transport with three-phonon scattering and randomly sampled four-phonon processes, after a fit of force constants to given forces (14 atoms, 486 three-phonon q-points): 2.9 min on 16 vCPUs (AMD EPYC).", "Together these used 19 vCPU-hours."]}}